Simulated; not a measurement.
{"formula": "Y3ScAg4", "space_group": "P4/mmm", "property": "surface energy and work function", "of": {"face": "(1 1 0)", "termination": "Y3ScAg4, with Y3ScAg4 at 2.52 Å beneath it as cut"}, "method": {"name": "r²SCAN on a slab", "program": "dft", "known_error": "In our r²SCAN tests, work functions were 0.2 eV too low on average and up to 0.7 (37 faces of 16 crystals), and five elements' mean surface energies within 21% of measurement; compounds' are untested."}, "notes": ["The surface stress is rough: in our test on one face of a metal, it went from 0.8 to 1.9 N/m with the mesh and the thickness.", "The slab is bare and stoichiometric. A learned potential (PET-OMat) chose its cut and starting positions, from which r²SCAN relaxed it. A reconstruction may have been missed, and no other thickness was tried."], "structure": {"cell": {"a": 3.57, "c": 14.327}, "sites": [["Y", "1a", 0, 0, 0], ["Y", "2g", 0, 0, 0.2573], ["Sc", "1b", 0, 0, 0.5], ["Ag", "2h", 0.5, 0.5, 0.128], ["Ag", "2h", 0.5, 0.5, 0.3908]], "relaxed_in": "r²SCAN", "starting_structure": "a calculated one from the Alexandria database", "slab": {"atoms": 40, "thickness_A": 12.6, "surface_cell": {"a": 5.05, "b": 14.33, "gamma": 90.0}}}, "values": {"surface_energy_J_per_m2": 1.1, "work_function_eV": 3.38, "tensile_surface_stress_averaged_over_directions_N_per_m": 1.0, "outer_atoms_move_out_from_slab_middle_A": {"Y": 0.07, "Sc": -0.2, "Ag": -0.21}}, "ground_state": {"method": "r²SCAN", "program": "dft", "energy_above_hull_meV_per_atom": 8, "magnetic_order": "none"}, "notes_on_the_results": {"notes": ["The cut breaks 16.6 Y–Ag (3.12 to 3.17 Å), 11.1 Ag–Ag (3.57 Å), 8.3 Y–Y (3.57 Å), 5.5 Sc–Ag (2.97 Å) and 2.8 Sc–Sc (3.57 Å) bonds per nm², for the two new faces together."]}, "run_times": {"this_property": ["The learned potential PET-OMat, first guess at the structure, which DFT may not use (8 atoms): 7 s on 4 vCPUs (AMD EPYC).", "The learned potential PET-OMat, screening and relaxations of candidate slabs, 3 runs (at most 112 atoms): from 23 s (1 face) to 4.1 min (15 faces) on 16 vCPUs, summing to 4.9 min.", "r²SCAN relaxation in a fixed cell, 4 runs (cell with vacuum): from 32 s (24 atoms, 33 k-points, 6 steps) to 77 s (24 atoms, 33 k-points, 5 steps) on 16 vCPUs, summing to 3.8 min.", "r²SCAN relaxation in a fixed cell, 2 runs (8 atoms, 121 k-points, cell with vacuum): 54 s (3 steps) and 68 s (4 steps) on 4 vCPUs (Intel Xeon).", "r²SCAN single point, 4 runs (cell with vacuum): from 27 s to 73 s (both of those: 24 atoms, 64 k-points) on 16 vCPUs, summing to 3.4 min.", "r²SCAN single point, 5 runs (8 atoms): from 60 s (1,280 k-points) to 2.7 min (1,144 k-points) on 4 vCPUs (Intel Xeon), summing to 7.8 min.", "Together these used 3.9 vCPU-hours.", "These runs were for 6 cuts of its faces together."]}}